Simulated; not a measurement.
{"formula": "CsRb2NpF6", "space_group": "C2/m", "property": "magnetic ground state among collinear orders", "method": {"name": "r²SCAN", "program": "dft", "known_error": "On compounds of Ce, Yb and the actinides in our tests, it told rightly whether a magnet has a net moment or is an antiferromagnet in 29 of 41, and gave moments to 30 of 43 that have no magnetic order."}, "notes": ["The moments are spins alone, and a site's is that within a sphere whose radius is about 0.4 of its atom's shortest bond.", "The values with spin–orbit coupling rest on a further run, with no atom moved and the spins started along c. All the others leave it out. A small change in an actinide's spin doesn't show that the coupling matters little.", "A partly filled 5f shell has several states in r²SCAN, and a calculation can end in one that is up to 0.1 eV per atom above the lowest, with another gap and another ranking of the magnetic orders.", "The moments on neptunium are the spins alone, without the orbital moment, which opposes the spin and is usually as large or larger. The real moments on neptunium, and their order, may be quite different, or they may vanish.", "r²SCAN puts the filled 5f levels of neptunium too high and the empty ones too low, so the real gap may be much wider than r²SCAN's, as it was by 1.5 to 2 eV in our tests of three dioxides.", "The ground state's two gaps alone don't show whether spin–orbit coupling has inverted the bands.", "With spin–orbit coupling a gap in r²SCAN is usually too narrow, unless the bands are inverted, so it needn't be nearer the real one than the gap without."], "caution": "Some of these results are doubtful; see the notes after them.", "structure": {"cell": {"a": 11.959, "b": 6.95, "c": 6.951, "beta": 123.78}, "sites": [["Cs", "2a", 0, 0, 0], ["Rb", "4i", 0.248, 0, 0.7131], ["Np", "2d", 0, 0.5, 0.5], ["F", "4i", 0.2925, 0, 0.15], ["F", "8j", 0.0858, 0.273, 0.3721]], "relaxed_in": "r²SCAN", "starting_structure": "a calculated one from the Alexandria database"}, "values": {"magnetic_order": "ferromagnetic", "kind_of_order_is_decided_in_this_method": false, "net_moment_μB_per_formula_unit": 4.0, "magnetisation_T": 0.19, "site_moments_μB": {"Np": 3.43}, "with_spin_orbit": {"sizes_of_spin_moments_μB": {"Np": 3.31}, "net_spin_moment_μB_per_formula_unit": 3.88}, "without_it_on_the_same_k_points": {"sizes_of_spin_moments_μB": {"Np": 3.43}, "net_spin_moment_μB_per_formula_unit": 4.0}, "list_of_orders": [{"order": "spins opposed in none of the Np–Np pairs at 6.92 Å and half at 6.95 Å", "energy_meV_per_magnetic_atom": -0.2}, {"order": "spins opposed in all of the Np–Np pairs at 6.92 Å and none at 6.95 Å", "energy_meV_per_magnetic_atom": -0.1}, {"order": "parallel spins", "energy_meV_per_magnetic_atom": 0}, {"order": "spins opposed in all of the Np–Np pairs at 6.92 Å and half at 6.95 Å", "energy_meV_per_magnetic_atom": 0.0}]}, "ground_state": {"method": "r²SCAN", "program": "dft", "energy_above_hull_meV_per_atom": 64}, "notes_on_the_results": {"notes": ["By their coarse meshes of k-points, the list's energies can be several meV off.", "The lowest orders that were compared lie within 1 meV per magnetic atom of each other, so in this method the crystal would order only below about 10 K, if at all, unless other pairs of spins couple more strongly.", "The magnetic order is undecided, since the lowest states are too close to rank with confidence. One of them has opposed spins and no net moment, and the values are for another.", "This is the lowest state found from six collinear starts. The list's distances and energies, per Np, are from rougher runs with fewer k-points, on the structure relaxed from parallel spins. With the full k-points, and relaxed only where that promised a gain, the best other state lies within 0.1 meV per Np of it. The list leaves out further states, from 0.0 up."]}}